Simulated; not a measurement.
{"formula": "YAl5", "space_group": "P6_322", "property": "optical response and colour of a metal", "method": {"name": "r²SCAN", "program": "dft", "known_error": "In our tests on 21 metals, its reflectance near 633 nm missed the measured one by 4 percentage points in the median, but by 19 to 28 in copper, TiN and AuAl₂, and in an earlier test by 38 in VN."}, "notes": ["The spectrum is that of independent particles, without local fields or spin–orbit coupling. The free electrons' damping isn't calculated, but taken as 0.1 eV. The transitions between bands are smeared by 0.1 eV, and their lifetimes, which would smooth peaks and dips, are left out.", "A reflectance is a flat surface's at normal incidence, and the colour is that of its mirror reflection in daylight. They and ε are means over polarisations. The film is free-standing and has that mean ε, and the sunlight is AM1.5G. The sphere is far smaller than the wavelength, and a value for a range is a mean over photon energy.", "The lowest plasmon is taken as the first energy at which ε₁ rises through zero with an ε₂ under 2, or under 5 if that zero is sharp. The strongest peak of energy loss can lie far higher. Over 8 eV ε₁ often grazes zero, so the plasmon can be many eV wide, and another zero could have counted. Its energy hasn't been tested against measurement."], "values": {"unscreened_plasma_energy_of_free_electrons_eV": 4.13, "least_unscreened_plasma_energy_over_polarisations_eV": 3.34, "polarisation_of_plasmon_and_onset": "across c", "lowest_plasmon_eV": 15.03, "interband_onset_eV": null, "reflectance_percent": {"450 nm": 73, "550 nm": 74, "633 nm": 74, "650 nm": 75}, "permittivity_at_633_nm": {"ε1": -22, "ε2": 35}, "interband_ε2": {"0.5 eV": 159, "0.75 eV": 93, "1 eV": 81, "1.25 eV": 69, "1.5 eV": 56, "2 eV": 34, "3 eV": 16, "5 eV": 4.9}, "plasmonic_quality_−ε1/ε2_at_633_nm": 0.63, "colour_CIELAB": {"L*": 89, "a*": 0, "b*": 0, "C*": 1}, "sunlight_absorbed_by_an_opaque_piece_percent": 25, "daylight_through_a_10_nm_film_percent": 11, "width_of_hyperbolic_range_eV": 0.0, "absorption_of_a_small_sphere_in_water_um2_per_um3": {"400 to 700 nm": 8.1, "700 to 1350 nm": 2.2}, "mean_interband_ε2_from_800_to_2500_nm": 84}, "structure": {"cell": {"a": 5.381, "c": 17.575}, "sites": [["Y", "4f", "1/3", "2/3", 0.1502], ["Al", "4e", 0, 0, 0.1126], ["Al", "4f", "1/3", "2/3", 0.6208], ["Al", "6g", 0.6387, 0, 0], ["Al", "6h", 0.8345, 0.669, 0.25]], "relaxed_in": "r²SCAN", "starting_structure": "a guess, made by putting other elements into another crystal's structure, and relaxing or resizing it with learned potentials"}, "ground_state": {"method": "r²SCAN", "program": "dft", "energy_above_hull_meV_per_atom": 41, "magnetic_order": "none"}, "notes_on_the_results": {"notes": ["The free electrons' plasma energy is 4.13 eV (4.5 across c and 3.3 along c). The plasmon is given for light polarised across c, where the crystal conducts best. With the transitions between bands, the lowest plasmon lies at 15.03 eV, where that polarisation's ε₁ rises through zero and ε₂, with the free electrons' part, is 0.08.", "For light polarised across c, the ε₂ of the transitions between bands is already over 1 at 0.3 eV, the lowest energy that is looked at, so no onset is given. A clear window, in which it stays under 1 just above the plasmon, is looked for only where the plasmon lies under 5 eV.", "The absorption of a small sphere of it in water has no strong, clear peak between 0.5 and 5 eV, but rises to 57 μm² per μm³ by 5 eV. The sphere's plasmon needs ε₁ near −3.5 and a small ε₂.", "From 0.62 eV to 0.89 eV, ε₁ is negative for one polarisation and positive for another. But to count as hyperbolic it has to be larger in size than ε₂ in both, and no such range is 0.05 eV wide. Within that stretch it comes nearest at 0.72 eV, where ε is −37 + 98i across c and 11 + 104i along c."]}, "run_times": {"this_property": ["r²SCAN single point with independent-particle optics (24 atoms, 192 k-points, 204 bands, k·p interpolation between the k-points): 46 s on 16 vCPUs (AMD EPYC)."]}}